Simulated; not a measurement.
{"material": "amorphous Al₅₅Ti₃₀Y₁₅ oxide", "nominal_atomic_percent": {"Al": 20.75, "O": 62.26, "Ti": 11.32, "Y": 5.66}, "how_its_cells_were_made": "The learned potential PET-MAD-S 1.6 cooled 6 melts of about 98 atoms (starting temperature 3300 to 3600 K) at 72 to 79 K/ps, with its pressure corrected to DFT's, to 45% of their starting temperature, and then to 300 K in a few ps. VASP, in r²SCAN+rVV10 without spin, then relaxed each glass's atoms and volume at 0 K. Springs kept the hot anions from pairing. So fast a quench leaves more disorder than a real glass has, and the composition may really crystallise or unmix.", "cells": 6, "density": {"method": "The volume that VASP's r²SCAN+rVV10 gave after the learned potential's quench.", "known_error": "It was 4% from the measured density (root mean square) in 45 oxide glasses and dense films.", "g_per_cm3": 3.79}, "thermal_conductivity": {"method": "Calculated by the harmonic theory of Allen and Feldman, in r²SCAN+rVV10 without spin, by our plane-wave PAW DFT code. That relaxed each cell's atoms again at its volume, to 0.003 eV/Å, and found its force constants by perturbation theory, at 500 eV and Γ. They were interpolated to 4×4×4 wavevectors, with the long-ranged forces of the Born charges. A mode's diffusivity sums its couplings to the others by the heat flux, and we gave that sum's delta function a Gaussian's standard deviation of 1.4 meV, which is four spacings of the lower half of the modes. The modes have Bose–Einstein statistics, and the structure is frozen at every temperature. Anharmonicity, the long free paths of sound waves, any electrons' heat and a film's interfaces are left out.", "known_error": "It usually reads low, and it failed its check on films. For about 55 bulk oxide glasses at room temperature, it gave a median 0.8 of the measured value, and 0.65 to 1.1 for eight in ten. About a quarter of those were measured as diffusivities, which we multiplied by our own heat capacities. For 19 oxide and nitride films the median was 0.8 too, but that range was 0.5 to 1.6, and it predicted the changes between one laboratory's films no better than assuming none. In–Zn and In–Ga–Zn oxides read 0.45 to 0.75, and no oxide of Hf or Zr could be checked. Other temperatures are nearly unchecked, and the cold values can be much lower still, as Si₃N₄'s was at 100 K.", "numerical_tests": "In tests on three to fourteen oxide cells each, other k-points, a higher cutoff or HSE06 moved the value at 300 K by under 2%. Twice the atoms moved Al₂O₃'s by 2%, and SiO₂'s by −1 ± 8%. VASP's force constants, with our own sum, agreed within 3% in two cells.", "cautions": ["Some of these results are doubtful; see the notes after them."], "at_300_k_w_per_m_k": 1.2, "its_standard_error_over_the_cells": 0.009, "by_cell_at_300_k_w_per_m_k": {"1": 1.16, "2": 1.21, "3": 1.22, "4": 1.21, "5": 1.19, "6": 1.21}, "thermal_diffusivity_at_300_k_mm2_per_s": 0.479, "by_temperature_w_per_m_k": {"100 K": 0.507, "150 K": 0.764, "200 K": 0.956, "250 K": 1.1, "300 K": 1.2, "400 K": 1.33, "500 K": 1.41, "600 K": 1.45}, "notes_on_the_results": {"cautions": ["In cell 4, some interpolated modes away from Γ are imaginary, and are left out.", "In cell 4, halving or doubling the Gaussian changes the value at 100 K by 11%."]}}, "minimum_thermal_conductivity": {"method": "Cahill and Pohl's formula, for comparison, with the speeds of sound from Voigt's averages of VASP's r²SCAN+rVV10 elastic constants. For those a learned potential proposed how the ions follow a strain.", "known_error": "For about 75 oxides and nitrides, the value at 300 K was a median 1.0 times the measured one, and 0.7 to 1.6 for eight in ten. Such cells' Young's moduli average about a fifth under the measured ones, so the speeds are probably a tenth low.", "longitudinal_and_transverse_speeds_km_per_s": [6.94, 3.73], "at_300_k_w_per_m_k": 1.3, "at_high_temperature_w_per_m_k": 1.6}, "thermodynamics": {"method": "Our harmonic sums over the same r²SCAN+rVV10 modes of our DFT code, at constant volume.", "known_error": "They weren't checked against measurements. They leave out anharmonicity, expansion, the glass transition and the configurational entropy.", "heat_capacity_j_per_g_k": {"100 K": 0.219, "150 K": 0.366, "200 K": 0.49, "250 K": 0.587, "300 K": 0.663, "400 K": 0.763, "500 K": 0.823, "600 K": 0.86}, "vibrational_entropy_at_300_k_j_per_k_and_mole_of_atoms": 15.5, "zero_point_energy_mev_per_atom": 81.7}, "vibrations": {"method": "Our sums over the same harmonic r²SCAN+rVV10 modes and Allen–Feldman diffusivities of our DFT code, with the cells pooled. A participation ratio is 1 where all atoms share a mode's energy equally.", "known_error": "They weren't checked against measurements. In four cells of various glasses, VASP's wavenumbers agreed within about 5 cm⁻¹ (root mean square). So small a cell describes the lowest band poorly, and overstates a localised mode's participation ratio.", "columns": ["per cent of the modes", "their mean diffusivity in mm²/s", "per cent of the conductivity at 300 K", "their mean participation ratio at Γ", "per cent of the infrared intensity at Γ, by the Born charges of every cell"], "by_wavenumber_per_cm": {"0 to 100": [3.9, 0.969, 11.4, 0.22, 0.8], "100 to 200": [13.8, 0.602, 24.0, 0.37, 3.8], "200 to 300": [16.0, 0.512, 22.1, 0.48, 8.6], "300 to 400": [15.1, 0.455, 16.6, 0.47, 15.1], "400 to 500": [13.1, 0.391, 10.7, 0.43, 15.2], "500 to 600": [11.4, 0.336, 6.8, 0.38, 18.6], "600 to 700": [9.6, 0.299, 4.1, 0.33, 16.3], "700 to 800": [8.3, 0.266, 2.5, 0.26, 11.8], "800 to 900": [6.4, 0.254, 1.5, 0.2, 6.7], "900 to 1000": [2.1, 0.223, 0.3, 0.08, 2.9], "1000 to 1100": [0.1, 0.16, 0.0, 0.03, 0.3]}}, "dielectric_response": {"method": "Perturbation theory in r²SCAN+rVV10 by our DFT code, on a shifted 2×2×2 mesh, with the ions' part from the harmonic modes at Γ. One soft mode can dominate that part in a cell, so these are medians over every cell.", "known_error": "These weren't themselves checked against measurements. In 356 oxide cells both constants were a median 2% above those of a method in VASP, whose static constant erred by about 25% against measured oxides. That one was 1.6 to 1.8 times too high for five of nine films with much La or Zr, and only 0.4 to 0.6 of the four highest measured constants, those of Nb₂O₅, SrTa₂O₆, LaLuO₃ and a bismuth borate.", "electronic_dielectric_constant": 3.76, "static_dielectric_constant": 15.0, "mean_born_charges_e": {"Al": 2.96, "O": -2.14, "Ti": 4.38, "Y": 3.87}}, "run_times": ["r²SCAN+rVV10 relaxation, perturbation theory with a field and Allen–Feldman sums in our DFT code, 6 runs (98 to 101 atoms): 370 to 441 s each on 16 vCPUs (AMD EPYC)."]}